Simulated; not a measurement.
{"formula": "La3CoO7", "space_group": "Cmcm", "property": "orbital make-up of the electronic states", "method": {"name": "r²SCAN+U (U = 2.3 eV on Co), with Löwdin's projections of the states", "program": "our DFT code", "known_error": "In our tests on eleven compounds of Cr to Ni, VASP's U, which acts on other orbitals than our DFT code's, gave the d states 1 to 9 points more of the valence edge, in one made the lowest empty state another band's, and moved the d states' centre up by up to 0.4 eV and the anion's p down by up to 0.6 in the five where those were compared, while another choice of orbitals often changes a share by 10 to 60% of itself."}, "notes": ["Our DFT code projects the states on free atoms' orbitals, made orthogonal by Löwdin's method, and our own script averages over energy, so counts and shares are approximate.", "A shell's centre is the mean energy of the middle 80% of its filled states, over all its element's atoms, and its marks are the means around their 10% and 90% points. Its count includes its share of the bonds, so a formally empty shell has one too.", "What a shell has below the lowest energy that is counted, as in the 2s bands of N, O and F, is left out, so its count can be short.", "Energies are from the Fermi level, and states are counted down to −12 eV. A shell may have gaps between its marks, so its centre is a mean and needn't be a level. Weight in a distant band can pull a mark far out, and the centre too.", "The U lowers the filled states of the shell that it acts on and raises the empty ones, so these figures depend on its size.", "Densities of states are of both spins, and are converged to about 5%, except beside narrow peaks and in dips. Those at the Fermi level are averaged over about 0.1 eV, so beside a steep edge they take in its tail.", "The rest of the states lies in shells that aren't named, such as most elements' outer s, or in no orbital, as between the atoms. Most metals' empty p shells aren't projected on, so their neighbours' counts and shares take in part of that weight.", "The d shell of La is wide enough to take in part of the neighbours' states, so its weight in the filled states and at the Fermi level can be too high.", "The f shell of La is empty in the free atom, so its count is mixed in from other states, and its weight in the filled states and at the Fermi level depends much on the projection.", "The remaining notes are on the crystal's structure and ground state.", "r²SCAN+U can choose the wrong magnetic order, or give one to a crystal that really has none."], "caution": "The crystal's structure or ground state is in some doubt; see the notes after the results.", "structure": {"cell": {"a": 11.29, "b": 7.21, "c": 7.522}, "sites": [["La", "4a", 0, 0, 0], ["La", "8g", 0.2112, 0.3393, 0.25], ["Co", "4b", 0, 0.5, 0], ["O", "4c", 0, 0.4184, 0.25], ["O", "8g", 0.1304, 0.039, 0.25], ["O", "16h", 0.1189, 0.3261, 0.5428]], "relaxed_in": "r²SCAN+U (U = 2.3 eV on Co)", "starting_structure": "a guess, made by putting other elements into another crystal's structure, and relaxing or resizing it with learned potentials"}, "values": {"filled_shells": {"La 5d": {"electrons_per_atom": 1.1, "centre_eV": -2.23, "lower_mark_eV": -3.9, "upper_mark_eV": -0.9}, "La 4f": {"electrons_per_atom": 0.2, "centre_eV": -1.29, "lower_mark_eV": -3.0, "upper_mark_eV": -0.4}, "Co 3d": {"electrons_per_atom": 6.8, "centre_eV": -4.57, "lower_mark_eV": -6.2, "upper_mark_eV": -1.5}, "O 2p": {"electrons_per_atom": 4.7, "centre_eV": -1.81, "lower_mark_eV": -4.1, "upper_mark_eV": -0.5}}, "states_at_the_fermi_level_per_eV_per_atom": 0.2, "mean_states_per_eV_per_atom_in_ranges_from_the_fermi_level": {"−1.5 to 0 eV": 1.1, "−0.3 to 0 eV": 0.52, "0 to 0.3 eV": 0.084, "0 to 1.5 eV": 0.19}, "shares_at_the_fermi_level_percent": {"O 2p": 83, "Co 3d": 9, "La 4f": 2, "La 5d": 2, "the rest": 4}, "states_at_the_fermi_level_per_eV_per_atom_of_its_element": {"La 5d": 0.012, "La 4f": 0.015, "Co 3d": 0.2, "O 2p": 0.26}}, "ground_state": {"method": "r²SCAN+U", "program": "our DFT code", "energy_above_hull_meV_per_atom": 124, "magnetic_order": "ferromagnetic", "kind_of_order_is_decided_in_this_method": false}, "notes_on_the_results": {"notes": ["Within 1.5 eV of the Fermi level the density of states, per eV and atom and averaged over about 0.1 eV, is highest (1.41) at −0.55 eV. It stays above half of that from −2.88 to −0.28 eV, which reaches beyond those 1.5 eV. Within 1.5 eV of the Fermi level it is lowest (0.037) at +0.50 eV.", "The remaining notes are on the crystal's structure and ground state.", "The magnetic order is undecided, since the lowest states are too close to rank with confidence.", "The electrons with a U may settle in several states, and this is the lowest that a search found in this cell.", "The crystal comes out as a metal with its U, which suits insulators: a U favours moments, and an order of charges or orbitals that would open a gap can be missed."]}, "run_times": {"this_property": ["Our DFT code, r²SCAN+U single point with density of states (22 atoms, 180 k-points, 1,089-point k-mesh for the density of states, spin-polarised): 2.0 min on 16 vCPUs (AMD EPYC)."]}}